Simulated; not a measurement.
{"formula": "MgV2I6", "space_group": "C2/m", "property": "magnetic ground state among collinear orders", "method": {"name": "r²SCAN+U+rVV10 (U = 1 eV on V)", "program": "dft", "known_error": "On oxides and halides with a U in our tests, it told rightly whether a magnet has a net moment or is an antiferromagnet in 158 of 184, missed measured ordered moments by 0.3 μB on average, and gave an order to 10 of 11 that really have none. Its competing phases and elements may have used any of our builds. Put on one zero, their energies agreed within 0.13 meV per atom in nine of ten, but about one magnetic run in fifty ended in another state."}, "notes": ["The moments are spins alone, and a site's is that within a sphere whose radius is about 0.4 of its atom's shortest bond.", "A label such as I2 counts that element's sites, in the structure's order.", "The values with spin–orbit coupling rest on a further run, with no atom moved and the spins started along c. All the others leave it out.", "In our tests on five chlorides and bromides, the gap in r²SCAN with a U was up to 1.5 eV too narrow."], "caution": "Some of these results are doubtful; see the notes after them.", "values": {"magnetic_order": "antiferromagnetic", "kind_of_order_is_decided_in_this_method": true, "net_moment_μB_per_formula_unit": 0.0, "site_moments_μB": {"V": [2.71, -2.71], "I2": [0.03, -0.03]}, "with_spin_orbit": {"sizes_of_spin_moments_μB": {"V": 2.71}}, "without_it_on_the_same_k_points": {"sizes_of_spin_moments_μB": {"V": 2.71}}, "list_of_orders": [{"order": "the ground state's order (spins opposed in none of the V–V pairs at 4.12 Å, all at 7.11 Å, none at 7.13 Å and 1/3 at 7.22 Å)", "energy_meV_per_magnetic_atom": -1.1}, {"order": "spins opposed in none of the V–V pairs at 4.12 Å, all at 7.11 Å, none at 7.13 Å and 2/3 at 7.22 Å", "energy_meV_per_magnetic_atom": -1.0}, {"order": "parallel spins", "energy_meV_per_magnetic_atom": 0}, {"order": "spins opposed in none of the V–V pairs at 4.12 Å, none at 7.11 Å, none at 7.13 Å and all at 7.22 Å", "energy_meV_per_magnetic_atom": 0.1}]}, "structure": {"cell": {"a": 18.047, "b": 4.116, "c": 8.313, "beta": 104.12}, "sites": [["Mg", "2a", 0, 0, 0], ["V", "4i", 0.3335, 0, 0.6668], ["I", "4i", 0.1662, 0, 0.0925], ["I", "4i", 0.1699, 0, 0.5748], ["I", "4i", 0.4974, 0, 0.7512]], "relaxed_in": "r²SCAN+U+rVV10 (U = 1 eV on V)", "starting_structure": "a calculated one from the Alexandria database"}, "ground_state": {"method": "r²SCAN+U+rVV10", "program": "dft", "energy_above_hull_meV_per_atom": 0}, "notes_on_the_results": {"notes": ["By their coarse meshes of k-points, the list's energies can be several meV off.", "Spins are parallel out to 4.12 Å, and opposed in all of the V–V pairs at 7.11 Å and in none at 7.13 Å. The spins form (100) layers 2.9 to 5.8 Å apart, two up and two down.", "This is the lowest state found from 18 collinear starts. The list's distances and energies, per V, are from rougher runs with fewer k-points, on the structure relaxed from parallel spins. With the full k-points, and relaxed only where that promised a gain, this state lies 1.0 meV per V below parallel spins. Relaxing this order promised next to no gain, so its structure is the one to which the parallel start relaxed. The list leaves out further states, from +2.7 up."]}}